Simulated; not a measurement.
{"subject": "A step of wet etching: the Si–Si bond of Si(OH)₂–Si on an edge of a ten-atom cage cut from silicon and capped with H, as on a (100) face, attacked in water by H₂SO₅, as an oxidant, with 3 further water molecules", "context": "The cluster is a free molecule that stands for one site of silicon, with no lattice to hold it. The etchant is met in sulfuric acid with H₂O₂. Clusters and etchants are crossed systematically, so this needn't be a workable etch, and one step's rate isn't a film's etch rate.", "cluster_smiles": "O[Si:1]1(O)[SiH]2[SiH2][SiH]3[SiH2][SiH]([SiH2]2)[SiH2][SiH:2]1[SiH2]3", "etchant_smiles": "[OH:3][O:4]S(O)(=O)=O", "numbered_atoms": "1 is the centre, 2 leaves it, and 3 or an atom like it attacks, and parts from 4. Protons on N, O, S and halogens are free to move, so the names are of the starting forms.", "total_charge": 0, "method": {"search": "A learned potential (OrbMol-v2), with a correction for the solvent that we fitted to DFT, searched at random for the complexes, intermediates and saddles, with protons passing directly or by way of the other molecules. It kept only paths on which the named etchant breaks the named bond, though a water may bind the centre too, and which leave the cluster's other bonds whole. So an attack by another of the molecules, on another bond or on a capping group may be faster. Most of that search ran on a quicker network that we taught to copy the potential, which then refined the lowest. All structures are closed shells, so no path by way of radicals, or of the solid's own electrons and holes, was searched.", "structures_and_vibrations": "B3LYP-D4 in PySCF, in a C-PCM continuum of water with SMD's radii (but at least 2 Å for metals), then converged the lowest candidates, followed each saddle downhill to both its ends by relaxations in short steps, and gave the vibrations, by differences of its forces. Its basis is def2-SVP on H to F, and def2-TZVP on heavier atoms without the main groups' f functions, with diffuse functions on N, chalcogens and halogens. Every structure, vibration and energy here is from DFT or beyond. ", "energies": "Final energies are single points by PySCF, in the def2-TZVPD basis with density fitting, in SMD's continuum of water at 25 °C, with SMD18's radii for Br and I and at least 2 Å for each metal. Elements past Kr have def2's scalar-relativistic core potentials, and there is no other relativity, no spin–orbit coupling and no counterpoise correction. The second continuum is C-PCM, with 1.2 times the van der Waals radii (1.32 Å for H, and at least 2.4 Å for metals) and no surface tensions. The values in a vacuum are on the same structures. There most ions with two or more negative charges don't bind their last electrons, which only the basis holds in. CCSD(T) is a composite estimate of its basis limit in a vacuum, with ωB97M-V's solvation energy added: Hartree–Fock in quadruple zeta, MP2's correlation extrapolated from triple and quadruple zeta (both by PySCF), and Psi4's DLPNO-CCSD(T) less its local MP2 in triple zeta, with its normal cut-offs, but for a tight one on pairs and looser ones on triples. The bases are jun-cc-pV(n+d)Z for H, B to F and Al to Cl, cc-pwCVnZ for the d block, and aug-cc-pwCVnZ less its highest diffuse shell for the heavier p block, with core potentials from Cu on. The d block's outer cores and the heavier p block's d shells are correlated, and other cores are frozen. On 14 small reactions of ours, the local approximation was 0.014 eV (0.6% of their mean size) from canonical CCSD(T) on average, and at most 0.04 eV (3%), and bound every complex a little too weakly.", "charges_and_bond_orders": "Charges, Wiberg's bond orders (both in intrinsic atomic orbitals) and frontier levels are ωB97M-V's in SMD. Atoms are numbered by their lines in that point's own structure, and angles are in degrees.", "free_energies": "A free energy adds to each method's energy the zero-point and thermal terms of a rigid rotor and harmonic oscillator, with Grimme's free-rotor entropy for soft modes, at 1 mol/L. Each state is the lowest arrangement that was found for it, with no symmetry number or entropy of conformers, so values are for one bond. Changes of conformer and of hydrogen bonds, the moves of protons away from an intermediate's centre or within the reactants' and products' complexes, and a metal's uptake of water are all taken to be fast.", "barriers_and_rates": "The barrier is the largest rise in free energy along the path, from the separate reactants, their complex, or any intermediate that is reached before that rise's top. B3LYP-D4, with estimated thermal terms, judges which minima off the path are so reached. But where such a minimum seemed deep enough to raise the barrier, and its way in lay within about 30 kJ/mol of that top, ωB97M-V at 25 °C settles it for all methods. Every method's barrier is along the path that is lowest by ωB97M-V, which needn't be its own lowest. Rates are Eyring's, with no tunnelling or recrossing. The continuum is that of pure water at 25 °C at every temperature, which is a rough stand-in for a hot or concentrated bath, and its own entropy is counted in the energy. Bringing molecules together costs a gas's entropy here, so a barrier from the separate reactants probably grows too fast with temperature, by roughly 15 kJ/mol in 100 K, and these rates give no reliable activation energy."}, "known_errors": "These calculations missed their check against measurements, in every method. On 31 measured rates of molecules in water, ωB97M-V's barriers are 13 kJ/mol (17%) off on average, which is over a hundredfold in rate. It orders 49 of 53 clearly different pairs of molecules' rates rightly, but its differences are about as far off as the measured ones are large. Against 19 etch rates of Si, Ge and their compounds, each taken as one site's barrier, it's 27 kJ/mol (30%) off, and orders only 16 of 21 clear pairs rightly, so it doesn't predict selectivities. Its 22 activation energies are 30 kJ/mol (51%) too low on average. No molecule tested an oxidation, fluoride's attack on Si, or any bond of Si or Ge but Si–O, and nothing tested HfO₂, ZrO₂, a low-k film or any III–V compound but AlN. For Si–Si and Si–H bonds, ωB97M-V's barriers are 4 kJ/mol (5%) off on average against five etch rates of silicon, in baths with no oxidant. In our oxidations by peroxides, ωB97M-V is on average 14 kJ/mol (about 12% of the barrier) above CCSD(T) at 100 highest saddles whose O–O is over 1.7 Å, by up to 49, but on average level with it at 292 shorter ones. So a barrier with a long O–O is probably too high, and its choice between two mechanisms with unlike O–O lengths is unreliable. The products' complex is the lowest oxidised form that was found, which may lie further steps beyond the last saddle. In our own tests, three new searches in place of the one, with an earlier and less thorough way of following them up, moved 102 barriers by 4 kJ/mol (6%) on average, 13 of them by over 10, and by at most 26. Converging and vibrating the structures again in a triple-zeta basis on every atom moved 21 smaller cases' barriers by 1.2 kJ/mol (1.4%) on average, and by at most 4. The forces leave out the grid's response. Adding it, on a finer grid, moved 34 structures' free energies by 0.3 kJ/mol on average (0.4% of a typical barrier), and by at most 3.", "separate_reactants": {"about": "The zero of every level is the cluster alone at 1 mol/L, and the etchant together with its waters at 1 mol/L, each in the continuum. That leaves out the coming together of HSO₅⁻ and H₃O⁺ from a dilute bath, whose free energy is +20 kJ/mol by ωB97M-V at 1 mol/L, from three waters round each.", "cluster": {"centre": "Si2", "centre's_charge": 1.12, "centre's_neighbours": [{"atoms": "Si2–Si11", "group": "SiH(Si)(Si), which leaves", "length_ang": 2.355, "bond_order": 0.9, "charge": -0.06}, {"atoms": "Si2–O1", "group": "OH", "length_ang": 1.664, "bond_order": 0.76, "charge": -0.9, "hydrogen_bonds_accepted": 0, "angle_from_the_leaving_atom": 111}, {"atoms": "Si2–O3", "group": "OH", "length_ang": 1.664, "bond_order": 0.76, "charge": -0.9, "hydrogen_bonds_accepted": 0, "angle_from_the_leaving_atom": 110}, {"atoms": "Si2–Si4", "group": "SiH(Si)(Si)", "length_ang": 2.343, "bond_order": 0.94, "charge": -0.01, "angle_from_the_leaving_atom": 112}], "highest_filled_eV": -8.979, "lowest_empty_eV": 0.361}, "etchant_with_its_waters": {"molecules": "HSO₅⁻ + H₃O⁺ + 2 H₂O", "highest_filled_eV": -10.793}}, "mechanism": "oxidation in several steps", "lowest_path_found": [{"point": "the reactants' complex", "molecules": "Si₁₀H₁₆O₂ + HSO₅⁻ + H₃O⁺ + 2 H₂O", "free_energy_at_25_C_kJ_per_mol": {"ωB97M-V": 18.3, "PBE0-D3(BJ)": 10.7, "r²SCAN-D4": 11.8, "LC-ωPBE-D3(BJ)": 14.9, "ωB97M-V in C-PCM": 15.5}, "energy_without_thermal_terms_by_ωB97M-V_kJ_per_mol": -44.7, "centre": "Si2", "centre's_charge": 1.08, "centre's_neighbours": [{"atoms": "Si2–Si11", "group": "SiH(Si)(Si), which leaves", "length_ang": 2.342, "bond_order": 0.94, "charge": -0.01}, {"atoms": "Si2–O1", "group": "OH", "length_ang": 1.667, "bond_order": 0.74, "charge": -0.87, "hydrogen_bonds_accepted": 1, "angle_from_the_leaving_atom": 107}, {"atoms": "Si2–O3", "group": "OH", "length_ang": 1.669, "bond_order": 0.75, "charge": -0.86, "hydrogen_bonds_accepted": 1, "angle_from_the_leaving_atom": 107}, {"atoms": "Si2–Si4", "group": "SiH(Si)(Si)", "length_ang": 2.351, "bond_order": 0.91, "charge": -0.04, "angle_from_the_leaving_atom": 113}]}, {"point": "saddle 1", "what": "Between the two ends of its descents, Si2–O13 forms and H38 moves from O13 to O20.", "unstable_mode_per_cm": "368i", "that_mode_mostly_changes": ["O13–H38", "O20–H38"], "free_energy_at_25_C_kJ_per_mol": {"ωB97M-V": 75.9, "PBE0-D3(BJ)": 71.7, "r²SCAN-D4": 62.8, "LC-ωPBE-D3(BJ)": 75.8, "ωB97M-V in C-PCM": 77.2}, "energy_without_thermal_terms_by_ωB97M-V_kJ_per_mol": 24.8, "centre": "Si2", "centre's_charge": 1.13, "centre's_neighbours": [{"atoms": "Si2–Si11", "group": "SiH(Si)(Si), which leaves", "length_ang": 2.365, "bond_order": 0.89, "charge": -0.03}, {"atoms": "Si2–O1", "group": "OH₂", "length_ang": 1.748, "bond_order": 0.58, "charge": -0.71, "hydrogen_bonds_accepted": 0, "angle_from_the_leaving_atom": 113}, {"atoms": "Si2–O3", "group": "OH", "length_ang": 1.662, "bond_order": 0.77, "charge": -0.88, "hydrogen_bonds_accepted": 0, "angle_from_the_leaving_atom": 125}, {"atoms": "Si2–Si4", "group": "SiH(Si)(Si)", "length_ang": 2.398, "bond_order": 0.85, "charge": -0.06, "angle_from_the_leaving_atom": 104}, {"atoms": "Si2–O13", "group": "O(O)", "length_ang": 2.147, "bond_order": 0.26, "charge": -0.47, "hydrogen_bonds_accepted": 1, "angle_from_the_leaving_atom": 79}], "other_changing_bonds": [{"atoms": "O13–H38", "length_ang": 1.285, "bond_order": 0.35}, {"atoms": "O20–H38", "length_ang": 1.147, "bond_order": 0.48}]}, {"point": "intermediate 1", "what": "an adduct", "molecules": "Si₁₀H₁₇SO₇⁻ + H₃O⁺ + 2 H₂O", "free_energy_at_25_C_kJ_per_mol": {"ωB97M-V": 45.3, "PBE0-D3(BJ)": 49.1, "r²SCAN-D4": 43.8, "LC-ωPBE-D3(BJ)": 47.3, "ωB97M-V in C-PCM": 49.7}, "energy_without_thermal_terms_by_ωB97M-V_kJ_per_mol": -19.0, "centre": "Si2", "centre's_charge": 1.05, "centre's_neighbours": [{"atoms": "Si2–Si11", "group": "SiH(Si)(Si), which leaves", "length_ang": 2.352, "bond_order": 0.92, "charge": -0.02}, {"atoms": "Si2–O1", "group": "OH", "length_ang": 1.693, "bond_order": 0.7, "charge": -0.83, "hydrogen_bonds_accepted": 1, "angle_from_the_leaving_atom": 120}, {"atoms": "Si2–O3", "group": "OH₂", "length_ang": 2.18, "bond_order": 0.26, "charge": -0.72, "hydrogen_bonds_accepted": 0, "angle_from_the_leaving_atom": 87}, {"atoms": "Si2–Si4", "group": "SiH(Si)(Si)", "length_ang": 2.356, "bond_order": 0.91, "charge": 0.01, "angle_from_the_leaving_atom": 115}, {"atoms": "Si2–O13", "group": "O(O)", "length_ang": 1.78, "bond_order": 0.56, "charge": -0.54, "hydrogen_bonds_accepted": 0, "angle_from_the_leaving_atom": 98}]}, {"point": "saddle 2", "what": "Between the two ends of its descents, Si11–O13 forms, Si2–Si11 breaks, O13–O14 breaks, H38 moves from O20 to O18 and H45 moves from O3 to O19.", "unstable_mode_per_cm": "443i", "that_mode_mostly_changes": ["O13–O14", "Si11–O13"], "free_energy_at_25_C_kJ_per_mol": {"ωB97M-V": 80.0, "PBE0-D3(BJ)": 71.0, "r²SCAN-D4": 46.4, "LC-ωPBE-D3(BJ)": 95.6, "ωB97M-V in C-PCM": 86.5}, "energy_without_thermal_terms_by_ωB97M-V_kJ_per_mol": 10.2, "centre": "Si2", "centre's_charge": 1.13, "centre's_neighbours": [{"atoms": "Si2–Si11", "group": "SiH(Si)(Si), which leaves", "length_ang": 2.428, "bond_order": 0.74, "charge": 0.03}, {"atoms": "Si2–O1", "group": "OH", "length_ang": 1.677, "bond_order": 0.73, "charge": -0.87, "hydrogen_bonds_accepted": 1, "angle_from_the_leaving_atom": 129}, {"atoms": "Si2–O3", "group": "OH₂", "length_ang": 1.999, "bond_order": 0.35, "charge": -0.7, "hydrogen_bonds_accepted": 0, "angle_from_the_leaving_atom": 88}, {"atoms": "Si2–Si4", "group": "SiH(Si)(Si)", "length_ang": 2.345, "bond_order": 0.91, "charge": -0.02, "angle_from_the_leaving_atom": 112}, {"atoms": "Si2–O13", "group": "O(O)", "length_ang": 1.739, "bond_order": 0.62, "charge": -0.55, "hydrogen_bonds_accepted": 0, "angle_from_the_leaving_atom": 72}], "other_changing_bonds": [{"atoms": "O3–H45", "length_ang": 1.022, "bond_order": 0.66}, {"atoms": "Si11–O13", "length_ang": 2.507, "bond_order": 0.14}, {"atoms": "O13–O14", "length_ang": 1.639, "bond_order": 0.74}, {"atoms": "O18–H38", "length_ang": 1.53, "bond_order": 0.18}, {"atoms": "O19–H45", "length_ang": 1.568, "bond_order": 0.17}, {"atoms": "O20–H38", "length_ang": 1.029, "bond_order": 0.64}]}, {"point": "the products' complex", "molecules": "Si₁₀H₁₆O₃ + HSO₄⁻ + H₃O⁺ + 2 H₂O", "free_energy_at_25_C_kJ_per_mol": {"ωB97M-V": -505.7, "PBE0-D3(BJ)": -488.6, "r²SCAN-D4": -494.6, "LC-ωPBE-D3(BJ)": -501.1, "ωB97M-V in C-PCM": -510.5}, "energy_without_thermal_terms_by_ωB97M-V_kJ_per_mol": -575.8, "centre": "Si2", "centre's_charge": 1.55, "centre's_neighbours": [{"atoms": "Si2–Si11", "group": "SiH(O)(Si)(Si), which leaves", "length_ang": 3.207, "bond_order": 0, "charge": 0.7}, {"atoms": "Si2–O1", "group": "OH", "length_ang": 1.666, "bond_order": 0.7, "charge": -0.85, "hydrogen_bonds_accepted": 1}, {"atoms": "Si2–O3", "group": "OH", "length_ang": 1.641, "bond_order": 0.74, "charge": -0.88, "hydrogen_bonds_accepted": 1}, {"atoms": "Si2–Si4", "group": "SiH(Si)(Si)", "length_ang": 2.332, "bond_order": 0.89, "charge": -0.06}, {"atoms": "Si2–O13", "group": "O(Si)", "length_ang": 1.623, "bond_order": 0.74, "charge": -1.0, "hydrogen_bonds_accepted": 0}]}], "barrier": {"at_25_C_kJ_per_mol": {"ωB97M-V": 80.0, "PBE0-D3(BJ)": 71.7, "r²SCAN-D4": 62.8, "LC-ωPBE-D3(BJ)": 95.6, "ωB97M-V in C-PCM": 86.5}, "range_over_the_methods_kJ_per_mol": 32.8, "that_range_as_percent_of_ωB97M-V's_barrier": 41, "by_ωB97M-V_it_runs": "from the separate reactants to saddle 2", "its_parts_by_ωB97M-V_kJ_per_mol": {"energy_in_a_vacuum": -13.4, "the_continuum": 23.6, "zero_point_energy": 7.3, "thermal_enthalpy": -2.8, "minus_T_times_entropy": 65.4}, "the_same_rise_by_the_structures'_B3LYP-D4_kJ_per_mol": 65.2}, "rates": [{"celsius": 25, "barrier_by_ωB97M-V_kJ_per_mol": 80.0, "log10_of_the_rate_per_second_with_1_mol_per_L_of_etchant_with_its_parts_together": {"ωB97M-V": -1.2, "PBE0-D3(BJ)": 0.2, "r²SCAN-D4": 1.8, "LC-ωPBE-D3(BJ)": -4.0, "ωB97M-V in C-PCM": -2.4}}, {"celsius": 80, "barrier_by_ωB97M-V_kJ_per_mol": 92.3, "log10_of_the_rate_per_second_with_1_mol_per_L_of_etchant_with_its_parts_together": {"ωB97M-V": -0.8, "PBE0-D3(BJ)": 0.6, "r²SCAN-D4": 1.9, "LC-ωPBE-D3(BJ)": -3.1, "ωB97M-V in C-PCM": -1.7}}, {"celsius": 130, "barrier_by_ωB97M-V_kJ_per_mol": 103.4, "log10_of_the_rate_per_second_with_1_mol_per_L_of_etchant_with_its_parts_together": {"ωB97M-V": -0.5, "PBE0-D3(BJ)": 0.7, "r²SCAN-D4": 2.0, "LC-ωPBE-D3(BJ)": -2.5, "ωB97M-V in C-PCM": -1.3}}], "net_reaction": {"about": "That bond's reaction with the neutral reagent, between separate molecules in the continuum with no explicit water, each at 1 mol/L but for water, which is pure. The path's own products may differ from these, as by taking up water. Against eight measured equilibria, ωB97M-V's net reactions are 28 kJ/mol (109%) too favourable for the four in which HF replaces a borate's OH, and 6 (47%) off on average for the rest.", "smiles": "O=S(=O)(O)OO + O[Si]1(O)[SiH]2[SiH2][SiH]3[SiH2][SiH]([SiH2]2)[SiH2][SiH]1[SiH2]3 >> O=S(=O)(O)O + O[Si]1(O)O[SiH]2[SiH2][SiH]3[SiH2][SiH]([SiH2]2)[SiH2][SiH]1[SiH2]3", "free_energy_at_25_C_kJ_per_mol": {"ωB97M-V": -537.4, "PBE0-D3(BJ)": -513.3, "r²SCAN-D4": -522.3, "LC-ωPBE-D3(BJ)": -530.0, "CCSD(T)": -542.3, "ωB97M-V in C-PCM": -538.1}, "energy_without_thermal_terms_by_ωB97M-V_kJ_per_mol": -542.5}, "other_saddles_or_held_points": {"about": "These are the structures' own B3LYP-D4 energies, with no thermal terms, above the reactants' complex. None is on the paths above.", "list": [{"between": ["the products' complex", "a side reaction's product"], "is_a_saddle": true, "energy_kJ_per_mol": 50.4, "changing_bonds_ang": ["Si–O 2.09", "Si–Si 2.44", "Si–O 2.51", "O–O 1.64"]}, {"between": ["the reactants' complex", "the products' complex"], "is_a_saddle": true, "energy_kJ_per_mol": 82.5, "changing_bonds_ang": ["Si–Si 2.44", "Si–O 2.08", "Si–O 2.65", "O–O 1.66", "O–H 1.03", "O–H 2.92", "O–H 1.39", "O–H 1.08", "O–H 1.55"]}]}, "starts_in_the_search": 8343, "series": ["A bond on an edge of a ten-atom cage cut from silicon and capped with H, as on a (100) face, in which what changes is the centre's groups", "Si–Si bonds of a centre with OH in cages cut from silicon, in which what changes is the site", "M(OH)₂–M′ in a ten-atom cage, as on a (100) face, in which what changes is the elements", "Si(OH)₂–Si on an edge of a ten-atom cage cut from silicon and capped with H, as on a (100) face with each etchant"], "structures_ang": {"the separate cluster": ["O 3.555 0.359 -0.351", "Si 2.045 0.842 -0.855", "O 2.138 2.064 -1.981", "Si 0.986 1.760 1.022", "Si -1.147 2.486 0.368", "Si -2.376 0.683 -0.498", "Si -2.572 -0.973 1.155", "Si -0.442 -1.725 1.794", "Si 0.789 0.082 2.650", "Si 0.649 -2.627 -0.079", "Si 0.848 -0.983 -1.741", "Si -1.282 -0.225 -2.367", "H 4.084 -0.214 -0.927", "H 2.368 1.843 -2.897", "H 1.786 2.905 1.550", "H -1.023 3.558 -0.659", "H -1.868 3.056 1.539", "H -3.735 1.155 -0.897", "H -3.371 -2.116 0.630", "H -3.288 -0.421 2.339", "H -0.577 -2.775 2.846", "H 0.098 0.624 3.853", "H 2.142 -0.377 3.068", "H -0.129 -3.788 -0.594", "H 2.000 -3.118 0.308", "H 1.570 -1.532 -2.928", "H -2.090 -1.351 -2.914", "H -1.156 0.807 -3.433"], "the reactants' complex": ["O 1.240 1.058 -0.565", "Si -0.187 0.310 -0.138", "O -1.168 1.369 0.701", "Si -1.270 -0.452 -2.080", "Si 0.228 -1.885 -3.181", "Si 0.831 -3.651 -1.756", "Si -1.105 -4.833 -1.149", "Si -2.604 -3.409 -0.036", "Si -3.196 -1.636 -1.456", "Si -1.576 -2.579 1.905", "Si 0.382 -1.422 1.333", "Si 1.865 -2.831 0.187", "O 1.385 5.032 0.557", "O 0.068 4.474 0.433", "S -0.337 4.277 -1.183", "O -0.441 5.600 -1.748", "O -1.592 3.573 -0.973", "O 0.728 3.465 -1.754", "O 2.132 3.237 2.461", "O -0.161 2.339 3.058", "O 3.297 1.420 1.145", "H 1.162 1.897 -1.079", "H -1.513 2.135 0.190", "H -1.621 0.705 -2.954", "H 1.441 -1.123 -3.589", "H -0.398 -2.442 -4.412", "H 1.771 -4.566 -2.468", "H -0.744 -5.974 -0.261", "H -1.755 -5.390 -2.368", "H -3.828 -4.173 0.345", "H -4.145 -0.724 -0.760", "H -3.882 -2.176 -2.663", "H -1.246 -3.708 2.818", "H -2.504 -1.663 2.624", "H 1.033 -0.847 2.546", "H 2.262 -3.972 1.058", "H 3.097 -2.073 -0.167", "H 1.203 5.951 0.839", "H -0.573 1.978 2.234", "H 1.198 2.857 2.726", "H 1.968 3.970 1.812", "H -0.115 1.591 3.674", "H 3.434 0.610 1.663", "H 2.595 1.197 0.481", "H 2.640 2.482 1.950"], "saddle 1": ["O 0.907 1.922 -0.428", "Si -0.444 0.867 -0.083", "O -1.960 1.522 -0.266", "Si -0.438 1.208 2.290", "Si -2.106 -0.082 3.319", "Si -1.676 -2.360 2.969", "Si 0.412 -2.927 3.882", "Si 2.093 -1.568 2.963", "Si 1.582 0.683 3.363", "Si 2.160 -1.871 0.640", "Si 0.074 -1.426 -0.343", "Si -1.602 -2.730 0.658", "O -0.433 0.695 -2.223", "O -0.603 1.941 -2.974", "S 0.772 2.242 -3.828", "O 1.831 2.292 -2.814", "O 0.949 1.143 -4.760", "O 0.437 3.515 -4.423", "O -1.216 -0.238 -5.830", "O -2.105 -0.575 -3.442", "O 1.788 3.743 1.034", "H 1.274 2.678 0.205", "H -2.345 1.519 -1.157", "H -0.753 2.639 2.587", "H -2.149 0.199 4.782", "H -3.445 0.255 2.759", "H -2.741 -3.202 3.587", "H 0.711 -4.360 3.604", "H 0.383 -2.750 5.361", "H 3.414 -1.929 3.554", "H 2.693 1.534 2.849", "H 1.475 0.927 4.829", "H 2.534 -3.276 0.314", "H 3.191 -0.978 0.039", "H 0.159 -1.847 -1.770", "H -2.916 -2.398 0.039", "H -1.321 -4.166 0.375", "H -1.313 -0.027 -2.819", "H 1.308 2.031 -1.351", "H -0.399 0.257 -5.598", "H -0.913 -1.044 -6.276", "H -2.118 -1.515 -3.192", "H -1.796 -0.522 -4.417", "H 2.044 4.509 0.494", "H 2.598 3.470 1.498"], "intermediate 1": ["O 0.975 -1.640 1.674", "Si 0.220 -0.939 0.330", "O 2.283 -0.722 -0.340", "Si -0.215 -2.104 -1.671", "Si 1.151 -1.281 -3.392", "Si 0.885 1.045 -3.583", "Si -1.361 1.467 -4.124", "Si -2.744 0.683 -2.395", "Si -2.444 -1.643 -2.246", "Si -2.178 1.844 -0.430", "Si 0.053 1.401 0.159", "Si 1.376 2.210 -1.603", "O -1.449 -1.272 0.848", "O -1.712 -0.563 2.104", "S -2.058 -1.631 3.313", "O -3.342 -2.223 3.011", "O -0.955 -2.586 3.327", "O -2.055 -0.695 4.431", "O 3.714 0.810 1.294", "O 0.124 1.024 4.460", "O 2.034 -0.171 3.460", "H 1.659 -0.795 2.725", "H 2.844 -0.145 0.259", "H -0.006 -3.568 -1.480", "H 2.577 -1.647 -3.179", "H 0.723 -1.895 -4.682", "H 1.759 1.550 -4.682", "H -1.712 0.789 -5.404", "H -1.566 2.931 -4.315", "H -4.168 0.973 -2.741", "H -3.396 -2.249 -1.277", "H -2.744 -2.221 -3.588", "H -2.335 3.299 -0.715", "H -3.123 1.503 0.666", "H 0.405 2.088 1.435", "H 1.051 3.647 -1.835", "H 2.828 2.132 -1.290", "H -0.123 1.749 3.861", "H 2.470 -0.721 4.135", "H 3.657 1.749 1.058", "H 3.262 0.733 2.155", "H 0.343 -2.134 2.251", "H -0.665 0.431 4.496", "H 1.194 0.353 3.913", "H 2.762 -1.565 -0.395"], "saddle 2": ["O 2.271 -1.358 0.358", "Si 0.807 -0.720 -0.155", "O -0.014 -2.341 0.677", "Si 0.055 -1.255 -2.311", "Si -0.381 0.752 -3.448", "Si -1.948 2.047 -2.270", "Si -3.935 0.802 -2.130", "Si -3.534 -1.188 -0.947", "Si -1.958 -2.451 -2.145", "Si -2.792 -0.616 1.206", "Si -0.795 0.627 1.076", "Si -1.302 2.596 -0.079", "O 1.266 0.950 -0.315", "O 2.489 1.321 -1.341", "S 3.815 1.639 -0.519", "O 4.314 0.363 -0.001", "O 4.667 2.255 -1.516", "O 3.445 2.552 0.577", "O 0.212 -2.320 3.255", "O 2.663 1.710 2.862", "O 2.562 -0.802 3.007", "H 3.061 -0.805 0.144", "H 0.365 -3.184 0.372", "H 1.067 -2.064 -3.051", "H 0.867 1.521 -3.691", "H -0.975 0.436 -4.779", "H -2.214 3.301 -3.036", "H -4.987 1.597 -1.436", "H -4.434 0.483 -3.497", "H -4.807 -1.961 -0.833", "H -1.736 -3.769 -1.490", "H -2.507 -2.713 -3.506", "H -2.639 -1.824 2.058", "H -3.835 0.246 1.835", "H -0.274 0.916 2.443", "H -2.463 3.287 0.555", "H -0.159 3.546 -0.069", "H 2.965 2.011 1.926", "H 3.359 -1.173 3.420", "H -0.531 -1.883 3.701", "H 0.990 -1.739 3.399", "H 2.630 0.660 2.919", "H 1.760 2.047 3.007", "H 2.552 -1.132 2.071", "H 0.040 -2.367 1.697"], "the products' complex": ["O -0.448 0.503 -2.529", "Si 0.179 0.244 -1.007", "O 0.435 -1.375 -0.937", "Si 2.068 1.537 -0.563", "Si 3.165 0.541 1.258", "Si 1.944 0.757 3.252", "Si 1.650 3.049 3.667", "Si 0.325 3.992 1.975", "Si 1.393 3.741 -0.106", "Si -1.798 2.990 2.053", "Si -1.591 0.690 1.630", "Si -0.149 -0.311 3.195", "O -0.966 0.563 0.098", "O -3.001 -2.163 -1.114", "S -2.424 -3.369 -0.486", "O -3.322 -4.004 0.454", "O -1.861 -4.277 -1.488", "O -1.218 -2.870 0.414", "O 1.620 -2.591 -2.912", "O -2.164 -1.265 -3.388", "O -0.833 -3.403 -3.874", "H -0.590 1.411 -2.844", "H 0.942 -1.854 -1.669", "H 2.962 1.520 -1.755", "H 4.484 1.205 1.455", "H 3.416 -0.893 0.948", "H 2.751 0.153 4.353", "H 2.978 3.721 3.711", "H 0.988 3.250 4.987", "H 0.176 5.457 2.223", "H 0.495 4.208 -1.199", "H 2.600 4.614 -0.107", "H -2.702 3.613 1.045", "H -2.383 3.209 3.405", "H -2.914 0.011 1.636", "H -0.778 -0.165 4.538", "H 0.024 -1.762 2.917", "H -0.558 -2.320 -0.120", "H 0.837 -2.981 -3.367", "H 2.168 -3.346 -2.648", "H -1.504 -0.539 -3.136", "H -2.550 -1.602 -2.505", "H -1.621 -2.058 -3.743", "H -1.193 -3.865 -3.078", "H -1.032 -3.964 -4.639"]}, "run_times": ["search by a learned potential (OrbMol-v2) plus a model of solvation (45 atoms): 1,392 s on 32 vCPUs (AMD EPYC).", "convergence of saddles, with the descents to their ends, by B3LYP-D4 in C-PCM water, in PySCF, 5 runs (45 atoms): 1,103 to 9,238 s each on 32 vCPUs (AMD EPYC, Intel Xeon).", "relaxation of the lowest candidates by B3LYP-D4 in C-PCM water, in PySCF, 4 runs (45 atoms): 433 to 4,489 s each on 32 vCPUs (AMD EPYC, Intel Xeon).", "vibrations by B3LYP-D4 in C-PCM water, in PySCF, 22 runs (28 to 45 atoms): 949 to 3,921 s each on 32 vCPUs (AMD EPYC, Intel Xeon).", "def2-TZVPD single points in PySCF, in four functionals in SMD water, and in ωB97M-V also in C-PCM and a vacuum, 9 runs (45 atoms): 983 to 1,690 s each on 32 vCPUs (AMD EPYC, Intel Xeon).", "search by a learned potential (OrbMol-v2) plus a model of solvation, 3 runs (17 to 29 atoms): 92 to 750 s each on 16 vCPUs (AMD EPYC).", "relaxation of the lowest candidates by B3LYP-D4 in C-PCM water, in PySCF, 2 runs (28 to 29 atoms): 405 to 953 s each on 16 vCPUs (AMD EPYC).", "relaxation of the lowest candidates by B3LYP-D4 in C-PCM water, in PySCF (17 atoms): 199 s on 8 vCPUs (AMD EPYC).", "vibrations by B3LYP-D4 in C-PCM water, in PySCF (17 atoms): 281 s on 16 vCPUs (AMD EPYC).", "search by a learned potential (OrbMol-v2) plus a model of solvation, 2 runs (7 to 8 atoms): 141 to 193 s each on 4 vCPUs (AMD EPYC).", "relaxation of the lowest candidates by B3LYP-D4 in C-PCM water, in PySCF, 2 runs (7 to 8 atoms): 51 to 68 s each on 4 vCPUs (AMD EPYC).", "vibrations by B3LYP-D4 in C-PCM water, in PySCF, 2 runs (7 to 8 atoms): 86 to 151 s each on 4 vCPUs (AMD EPYC).", "def2-TZVPD single points in PySCF, in four functionals in SMD water, and in ωB97M-V also in C-PCM and a vacuum, 2 runs (28 to 29 atoms): 810 to 831 s each on 8 vCPUs (Intel Xeon).", "def2-TZVPD single points in PySCF, in four functionals in SMD water, and in ωB97M-V also in C-PCM and a vacuum, 3 runs (7 to 17 atoms): 83 to 347 s each on 4 vCPUs (AMD EPYC)."]}